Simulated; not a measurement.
{"defect": "a dangling bond on Si, backed by two O and one Si", "passivant": "OH", "place": "1.4 Å into the amorphous SiO₂ from interface 1, Si(110) under SiO₂", "stack": "SiO₂ on Si(110)", "series": ["one dangling bond's passivants (at H123, a dangling bond on Si, backed by two O and one Si) in a stack of SiO₂ on Si(110), by the passivant", "OH on the dangling bonds in a stack of SiO₂ on Si(110)", "OH, at the dangling bond that H123 leaves in a stack of SiO₂ on Si(110), and in stacks of the same bonding, by the channel's share of Ge"], "model": "The clean cell has 231 atoms and is 10.9 × 11.5 Å in the plane. It repeats 19 Å of Si and 12 Å of amorphous SiO₂, with no vacuum. In the plane the Si has r²SCAN's lattice constant (a = 5.444 Å). The film is one small, fully bonded network of about 2.3 g/cm³, which stands in for the glass. The channel's atoms with one, two and three bonds to O number 10, 1 and 0 at interface 1, and 10, 0 and 0 at interface 2. The cell is one of 48 networks that were annealed by switching bonds under a model of springs, with six H atoms on chosen sorts of site. The learned potential PET-MAD relaxed the lowest, and r²SCAN chose among eight for a low energy, a clean gap, a small field in the channel and a usual density. The cell was aged until 47 anneals and pushes with PET-MAD proposed nothing that r²SCAN put 0.01 eV lower. r²SCAN then relaxed its atoms and its period. A real interface has many local structures, and this is only one.", "method": "Plane-wave PAW DFT in our DFT code, with waves that fade out about a cutoff of 510 eV and end at 561, the one k-point (¼, ¼, ¼) and 0.01 eV of Gaussian smearing. The meta-GGA r²SCAN and the screened hybrid HSE06 each relaxed all the atoms, at a fixed lattice. The learned potential PET-MAD, which knows no charge, relaxed 12 starts of the bare defect and 48 with the passivant, and proposed their forms. Rough neutral single points, and then the relaxed states' orbitals, suggested which charges could be stable with the Fermi level between about -1.6 and 2.7 eV on HSE06's scale below. No charge past ±4 was tried, nor past ±2 in a cell that differs from the clean one only by an O atom or an added H. r²SCAN relaxed the likeliest forms, and any that were built by rule, with the charge +1, 0 or −1 when bare and 0 with the passivant. In each charge that the passivated one held, it also relaxed any new form among the lowest two that another learned potential found from those forms and 32 or more distortions. For the passivated defect that search had two rounds, whose starts and forms are counted together, repeats included. The second had more and other distortions, and handed up to twice as many forms to r²SCAN. HSE06 relaxed the lowest of them, and further starts. Each charge's lowest state was then solved again with a free spin and a search for lower electronic states. A charge counts only if it stays at the defect, and its periodic images are removed by this study's own solution of Komsa and Pasquarello's model for layered dielectrics. The single points are only of the charges that HSE06 holds. So small a cell can't show a shallow level. A layer's band edges are calculated apart, in the same functional on a k-mesh, and lined up by the potential at its inner atoms. They are the bulk material's, and lack a thin layer's confinement, though a monolayer's are those of the lone sheet. A crystal's have r²SCAN's shift from spin–orbit coupling, which nothing else has, and a glass's lie in the tails of its bands. No energy has vibrations or temperature.", "known_errors": "Against 10 measured activation energies of H₂'s reaction with dangling bonds and of the H's loss, with zero-point terms, HSE06 was 0.35 eV off on average (16% of their size). That missed our marks, but beat predicting no change between like cases. The others' mean misses were: HISS 0.36 eV (17%), r²SCAN 0.39 eV (18%). At the Si and Ge of a channel, its barriers counted from H₂ in the gas were on average 0.33 eV too low (21%), and its energies to free an H atom 0.48 eV too high (18%). Some of the measured barriers count from H₂ dissolved in the oxide, which could move that first error by 0.1 eV (6%) either way. Those are all in Si, SiGe, SiC or SiO₂, and no other material's, passivant's or step's energy was checked. r²SCAN's anharmonic X–H stretches were on average 2.6% from 12 measured ones, some of them on free surfaces. That failed our check, as it did no better between like cases than predicting no change. Against 10 measured levels of dangling bonds at Si and SiC under SiO₂, HSE06 was 0.58 eV off on average (28% of the gap). That failed our check, as it did no better between like cases than predicting no change. On Si its +1/0 levels were on average 0.31 eV too low (28%), and its 0/−1 levels 0.13 eV too high (12%). On SiC those of a C adatom over a second-layer C, which may not be the measured centre, were 2.01 eV too high (62%). Against 46 measured levels of main-group defects in bulk crystals, placed in the middle of such stacks' channels, HSE06 gave a value for 43, and was 0.13 eV off on average (7% of the gap). That missed our marks, but beat predicting no change between like cases. Against 24 measured levels of transition metals placed likewise, HSE06 was 0.18 eV off on average (13% of the gap). That passed our check. Against 9 measured levels in insulators, which are less surely assigned, HSE06 gave a value for 7, and was 0.54 eV off on average (8% of the insulator's calculated gap), mostly too low. That missed our marks, but beat predicting no change between like cases. Against 36 measured valence offsets at insulators, HSE06 was 0.73 eV off on average (36% of their size), mostly too low. That missed our marks, but beat predicting no change between like cases. HSE06's isotropic hyperfine couplings were a median of 22% from 9 measured ones. That missed our marks, but beat predicting no change between like cases. This stack's HSE06 barrier for holes from Si into amorphous SiO₂, as a mean over its interfaces, is 0.91 eV (20%) under the median of 4 laboratories' measurements. This stack's HSE06 barrier for electrons from the valence edge of Si into amorphous SiO₂, as a mean over its interfaces, is 0.33 eV (8%) under the median of 2 laboratories' measurements. A 4×4 k-mesh moved r²SCAN's formation energies of seven defects by up to 0.03 eV (about 1%) in a stack on Si that is 12 Å wide, and a Si vacancy's by 0.18 eV (about 5%) in one of 11 Å. The search for forms had one round unless the method says two, and it can miss a lower one, above all in a glass. After one round, a harder search put some charge over 0.1 eV lower in r²SCAN in 18 of 70 random defects, by 0.55 eV on average (19% of those formation energies) and up to 1.3. After two, a third round did so in 8 of 50 others, by 0.47 eV on average (23% of those formation energies) and up to 1.0. A state with fewer than two unpaired electrons had our DFT code's light search for lower electronic states, and its standard one lowered none of 180 such states. In 139 defects, VASP's r²SCAN levels on the same structures differed by 0.02 eV on average (0.8% of the first layer's HSE06 gap). In 73 cases drawn at random, a wider search from another seed found a passivated form over 0.1 eV lower in r²SCAN for 21, by up to 3.44 eV (74% of its binding energy). In 69 cases, VASP's r²SCAN binding energy on the same structures differed by 0.03 eV on average (0.5%).", "notes": ["The stack was built round an H atom at this site, so a larger passivant may have less room than one that was there as the insulator grew.", "In each charge the search preferred forms in which the passivant stays as a cap on that atom. One with other bonds can be lower.", "Bare: The defect may have further levels in its own layer's wider gap, since a charge whose orbital lies in the bands of Si can't be kept on it here.", "Bare: At a level outside the gap of Si, one of the two charges would in time give its carrier to those bands. It stays at the defect here, since this thin cell's gap is wider or its own atoms hold it.", "With the passivant: No other charge was run, as no form had an orbital at the defect that could take one in that range. This cell can't show a shallow level.", "With the passivant: The defect may have further levels in its own layer's wider gap, since a charge whose orbital lies in the bands of Si can't be kept on it here."], "conventions": "Edges, levels and orbitals count from each functional's own valence edge of Si, where that layer comes nearest to the bare defect. A built-in field makes that edge vary with depth, which moves any energy that changes the charge. A binding energy is what it takes to remove the passivant, and a reaction energy is negative where passivation gives energy off. An energy at an edge or at mid-gap has the Fermi level there in Si, and each defect in its lowest held charge. Atoms keep their numbers in the clean stack, added ones follow those, and z runs across the layers. Each near atom is at its periodic image nearest the defect, so a bond may cross the cell's edge. An IAO charge is an atom's charge in our DFT code's intrinsic atomic orbitals.", "band_edges_eV": {"HSE06": {"Si": {"valence": 0.0, "conduction": 1.13}, "amorphous SiO₂": {"valence": -3.53, "conduction": 3.94}}, "HISS": {"Si": {"valence": 0.0, "conduction": 1.41}, "amorphous SiO₂": {"valence": -4.02, "conduction": 4.53}}, "TASK": {"Si": {"valence": 0.0, "conduction": 1.0}, "amorphous SiO₂": {"valence": -3.3, "conduction": 5.2}}, "r²SCAN": {"Si": {"valence": 0.0, "conduction": 0.76}, "amorphous SiO₂": {"valence": -2.95, "conduction": 3.41}}, "G₀W₀ from HSE06, in the bulk crystal, on HSE06's scale, with no like correction to the defect's levels": {"known_error": "G₀W₀'s edges aren't shown to be better than the hybrids'. It has no vertex terms or vibrations, its gap of Si is 1.41 eV, or 26% over the 1.12 measured at room temperature, and a start from r²SCAN made seven crystals' gaps 6 to 15% narrower.", "Si": {"valence": -0.55, "conduction": 0.86}}}, "binding_energy_eV": {"against a free OH radical": {"with both in charge 0": {"HSE06": 5.39, "HISS": 5.52, "r²SCAN": 5.52}, "at the valence edge": {"HSE06": 4.77, "HISS": 4.75, "r²SCAN": 5.23}, "at mid-gap": {"HSE06": 5.33, "HISS": 5.45, "r²SCAN": 5.52}, "at the conduction edge": {"HSE06": 5.39, "HISS": 5.52, "r²SCAN": 5.52}}}, "reaction_energy_at_mid-gap_eV": {"exchanging atoms with O₂ molecules and H₂ molecules": {"HSE06": -4.94, "HISS": -5.23, "r²SCAN": -5.07}, "from H₂O, giving off 1/2 H₂": {"HSE06": -2.33, "HISS": -2.47, "r²SCAN": -2.58}}, "effect on the gap of Si": {"bare, it has a deep level in the gap; with the passivant, it is neutral across the gap": ["HSE06", "HISS", "r²SCAN"]}, "lowest_held_charges_as_the_Fermi_level_rises_through_that_gap": {"bare": {"HSE06": ["+1", "0"], "HISS": ["+1", "0"], "TASK": ["+1", "0"], "r²SCAN": ["+1", "0"]}, "passivated": {"HSE06": ["0"], "HISS": ["0"], "r²SCAN": ["0"]}}, "charge_transition_levels_eV": {"bare": {"+1/0": {"HSE06": 0.62, "HISS": 0.77, "TASK": 0.24, "r²SCAN": 0.29}, "0/−1": {"HSE06": 1.54, "HISS": 1.91, "TASK": 1.44, "r²SCAN": 1.25}}, "passivated": "No deep level was found."}, "agreement_of_the_functionals": {"spread_of_the_binding_energy_at_mid-gap": "0.19 eV, or 4% of HSE06's binding energy", "all_give_the_reaction_with_the_elements_one_sign": true, "all_give_one_effect_on_the_gap": true}, "bare_at_mid-gap_in_HSE06": [{"charge": "+1", "net_spin_moment_mu_B": 0, "atoms": [{"atom": "Si122", "bonds_angstrom": {"O228": 1.576, "O189": 1.584, "Si113": 2.294}, "bond_angles_degrees": [116.7, 119.7, 123.3], "iao_charge": 1.4, "iao_charge_in_the_clean_stack": 1.2}], "largest_move_of_a_host_atom_angstrom": {"within 5 Å": 0.57, "beyond": 0.2}, "localised_orbitals": [{"eV": 1.14, "spin": "both", "filling": 0.0, "share_on_the_near_atoms": 0.68, "largest_shares": {"Si122": 0.33, "Si113": 0.08, "Si105": 0.06}}], "included_correction_for_periodic_images_eV": 0.07}], "passivated_in_HSE06": [{"charge": "0", "net_spin_moment_mu_B": 0, "atoms": [{"atom": "O232", "bonds_angstrom": {"H233": 0.963, "Si122": 1.629}, "bond_angles_degrees": [112.9], "iao_charge": -0.83}, {"atom": "H233", "bonds_angstrom": {"O232": 0.963}, "iao_charge": 0.4}, {"atom": "Si122", "bonds_angstrom": {"O228": 1.611, "O189": 1.623, "O232": 1.629, "Si113": 2.319}, "bond_angles_degrees": [99.9, 106.3, 108.9, 112.3, 112.4, 115.7], "iao_charge": 1.5, "iao_charge_in_the_clean_stack": 1.2}], "new_bonds_angstrom": {"Si122–O232": 1.63, "O232–H233": 0.96}, "largest_move_of_a_host_atom_angstrom": {"within 5 Å": 0.1, "beyond": 0.06}, "included_correction_for_periodic_images_eV": 0.0, "near_atoms_angstrom": {"O232": [-0.34, 0.26, 0.28], "H233": [-0.82, -0.54, 0.06], "Si122": [1.17, 0.28, -0.34], "O189": [1.96, -1.04, 0.17], "O228": [1.85, 1.65, 0.18], "Si113": [0.67, 0.35, -2.6], "O205": [-1.36, -2.09, -1.4], "O202": [-0.85, -1.53, 2.3], "O193": [-1.53, 2.53, -1.27], "Si117": [-0.5, -1.69, -2.77], "Si130": [-1.91, -0.37, 2.74], "O175": [-3.01, -0.43, 1.53], "O163": [-1.6, 1.22, 2.93], "Si157": [2.79, -2.31, -0.37], "O166": [-1.77, -3.48, 0.71], "O207": [-3.36, 2.06, 0.52], "Si142": [-3.9, 0.54, 0.56], "Si154": [2.6, 3.02, -0.21], "Si159": [-1.34, -3.07, 2.19], "O176": [-3.94, 0.02, -0.96], "Si137": [-2.04, -3.47, -0.85]}}], "hydrogen's_vibrations_in_r²SCAN": {"charge": "0", "stretches_with_only_that_bond's_atoms_moving_per_cm": [{"bond": "O232–H233", "length_angstrom": 0.967, "with_H": {"harmonic": 3717, "anharmonic_fundamental": 3530}, "with_D": {"harmonic": 2706, "anharmonic_fundamental": 2606}}]}, "run_times": ["r²SCAN relaxation in our DFT code, 14 runs (230 to 232 atoms): 48 to 229 s each on 16 vCPUs (AMD EPYC, AMD EPYC 9755, Intel Xeon).", "search of the defect's forms with the learned potential PET-MAD, 3 runs (230 to 232 atoms): 171 to 472 s each on 16 vCPUs (AMD EPYC, Intel Xeon).", "r²SCAN single point with a search for lower states in our DFT code, 5 runs (230 to 232 atoms): 84 to 151 s each on 16 vCPUs (AMD EPYC, Intel Xeon).", "r²SCAN rough single points on the proposed forms in our DFT code, 4 runs (230 to 232 atoms): 53 to 144 s each on 16 vCPUs (AMD EPYC, Intel Xeon, Intel Xeon 6975P-C).", "HSE06 relaxation in our DFT code, 5 runs (230 to 232 atoms): 184 to 386 s each on 16 vCPUs (AMD EPYC, Intel Xeon).", "HSE06 single point with a search for lower states in our DFT code (231 atoms): 36 s on one H100.", "HSE06 relaxation in our DFT code (230 atoms): 28 s on one H200.", "HSE06 single point with a search for lower states in our DFT code, 3 runs (230 atoms): 28 to 47 s each on one H200.", "HISS single point with a search for lower states in our DFT code, 3 runs (230 atoms): 53 to 62 s each on one H200.", "HISS single point with a search for lower states in our DFT code (231 atoms): 59 s on one H100.", "TASK single point with a search for lower states in our DFT code, 4 runs (230 to 231 atoms): 85 to 161 s each on 16 vCPUs (AMD EPYC).", "relaxations with a learned potential, and not DFT, 2 runs (232 atoms): 10 to 13 s each on one shared H100.", "HSE06 single point with a search for lower states in our DFT code (232 atoms): 938 s on 32 vCPUs (AMD EPYC 9755).", "HISS single point with a search for lower states in our DFT code (232 atoms): 959 s on 32 vCPUs (AMD EPYC 9755).", "r²SCAN displacements of hydrogen in our DFT code (232 atoms): 170 s on 16 vCPUs (AMD EPYC)."]}